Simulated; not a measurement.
{"reaction": "[B(SH)3]2 → 2 B(SH)3", "what": "Splitting the dimer of tris(sulfanyl)borane, in the gas", "ligands": {"SH": "sulfanyl"}, "about": "Each species is calculated as one uncharged molecule in vacuum, in its lowest form found, whatever its form in a real solid, liquid or vapour. Molecules are chosen to fill series, and some have never been made.", "series": ["Splitting the dimer of M(SH)3, in the gas", "Splitting the dimer of BZ3, in the gas"], "method": {"program": "The DFT code, in Gaussian basis sets, with all electrons and scalar relativity (X2C).", "structures": "Shapes, conformers and spins were searched with the learned potential OrbMol-v2. The lowest few of each spin were then relaxed in PBE0-D3(BJ), which also gave the harmonic vibrations. That used x2c-TZVPPall on C and H, and the energies' basis on other atoms.", "energies": "Single points on those structures, each with a search for lower electronic states, in x2c-TZVPPall (quadruple zeta from K on) with added diffuse functions, and with no counterpoise correction. Open shells are unrestricted, and so is a singlet where that lowers it. Each species has the spin that is lowest in ωB97M-V, which is the main method. ωB97M(2) is a double hybrid.", "CCSD(T)": "On restricted Hartree–Fock orbitals, in x2c-TZVPPall, plus MP2's change on going to x2c-QZVPPall with added diffuse functions. Hf to Hg instead have cc-pwCVTZ-PP and cc-pwCVQZ-PP, with core potentials. The valence is correlated, with any shells just under it, and the rest is frozen. It isn't extrapolated to a complete basis.", "thermal_terms": "An ideal gas at 1 bar, of rigid rotors with PBE0-D3(BJ)'s unscaled harmonic vibrations. The entropy of modes under about 100 cm⁻¹ is damped by Grimme's formula. Only one conformer counts, so entropies and free energies of floppy molecules are rough. All the methods share these terms, and the spin–orbit shift.", "charges_and_bond_orders": "Intrinsic charges and spin populations come from the DFT code's own form of intrinsic atomic orbitals, and bond orders are Wiberg–Mayer indices in similar orbitals.", "spin_orbit_coupling": "Only degenerate radicals' first-order lowering is counted, from their PBE0 orbitals, or for a free atom from the DFT code's built-in PBE atom."}, "check_against_measurements": "This reaction counts as unchecked, as the check had too few cases like it. On 20 measured enthalpies of splitting dimers (halides of Li, Na, K, Al, Ga, In, Sn and Fe, and Al2Me6), ωB97M-V is off by a mean of 5 kJ/mol (3.1%), and passes the marks that were set beforehand.", "check_of_the_search": "Of 139 random reactions that were searched again, with 2.5 times the effort and other random starts, 0 of 263 species and 2 of 32 saddles came out over 4 kJ/mol lower. The largest fall in a barrier was 41 kJ/mol (13%). The reaction enthalpies moved by a mean of 0.1 kJ/mol (0.04%). That leaves out 1 whose repeat hadn't ended.", "products_less_reactants": {"enthalpy_at_298_K_kJ_per_mol": {"ωB97M-V": 14.1, "PBE0-D3(BJ)": 15.5, "r²SCAN-D4": 11.2, "ωB97M(2)": 12.0, "CCSD(T)": 12.4}, "agreement": "The 5 values agree on its sign. They span 4 kJ/mol, or 31% of ωB97M-V's.", "its_parts_kJ_per_mol": {"ωB97M-V electronic energy": 19.0, "spin–orbit shift": 0.0, "PBE0-D3(BJ) zero-point energy": -1.6, "heating to 298 K": -3.3}, "PBE0-D3(BJ)_entropy_at_298_K_J_per_mol_K": 136, "ωB97M-V_Gibbs_energy_at_1_bar_kJ_per_mol": {"298 K": -27, "500 K": -59, "700 K": -92}, "D3(BJ)_dispersion's_part_of_PBE0's_value_kJ_per_mol": 18.4}, "ceilings_on_the_rate": {"method": "A rough ceiling, as no path was searched: the equilibrium constant, times the rate at which the two products would rejoin if every collision of hard spheres 5 Å across did so, and at most kT/h. A barrier to rejoining, a change of spin or the need to line up makes the real rate lower, perhaps by powers of ten. It's the forward rate alone, in the high-pressure limit, so a small molecule at a reactor's pressure can be far slower, and a surface far faster. The rates aren't checked against measurements, and an error of 10 kJ/mol changes one 8-fold at 300 °C. The methods share their entropies, whose error can be tenfold too, and isn't in the spread.", "200 °C": "In every method it's at the cap that kT/h sets, 10^13.0 per s, so the energies don't limit it.", "300 °C": "In every method it's at the cap that kT/h sets, 10^13.1 per s, so the energies don't limit it.", "400 °C": "In every method it's at the cap that kT/h sets, 10^13.1 per s, so the energies don't limit it."}, "species": [{"species": "[B(SH)3]2", "name": "tris(sulfanyl)borane dimer", "formula": "H6B2S6", "spin": "singlet", "starts_relaxed": {"by the learned potential": 72, "by DFT, until clearly higher": 5}, "in_PBE0-D3(BJ)": {"bonds_to_the_centre": [{"ligand": "SH", "count": 6, "distances_Å": {"B–S": 1.801}, "bond_order": 1.26, "relaxed_force_constant_N_per_m": 319, "ligand's_intrinsic_charge_e": 0.05}], "angles_degrees": {"S–B–S": [120]}, "distance_between_the_centres_Å": 4.011, "bond_order_between_the_centres": 0.0, "centre's_charge_e": {"intrinsic": -0.16, "Bader": 1.74}, "dipole_moment_D": 0.29, "highest_filled_level_eV": -7.49, "orbital_gap_eV": 6.53, "zero_point_energy_kJ_per_mol": 178.3, "entropy_at_298_K_J_per_mol_K": 501, "strongest_harmonic_infrared_bands_[cm⁻¹,km/mol]": [[208, 15], [231, 100], [779, 209], [1034, 161], [1040, 178]], "atoms_Å": "B 0.000 0.000 0.000; S 0.543 -1.560 0.718; H 1.766 -1.162 1.107; S 1.090 1.437 0.044; H 0.310 2.270 -0.665; S -1.635 0.130 -0.742; H -2.008 -1.148 -0.560; B -0.012 0.552 -3.973; S -0.022 2.315 -3.581; H -1.220 2.609 -4.111; S -1.358 -0.148 -4.944; H -0.936 -1.423 -4.935; S 1.352 -0.490 -3.439; H 1.979 0.416 -2.669"}}, {"species": "B(SH)3", "name": "tris(sulfanyl)borane", "formula": "H3BS3", "spin": "singlet", "starts_relaxed": {"by the learned potential": 32, "by DFT, until clearly higher": 4}, "in_PBE0-D3(BJ)": {"bonds_to_the_centre": [{"ligand": "SH", "count": 3, "distances_Å": {"B–S": 1.801}, "bond_order": 1.26, "relaxed_force_constant_N_per_m": 320, "ligand's_intrinsic_charge_e": 0.05}], "angles_degrees": {"S–B–S": [120]}, "centre's_charge_e": {"intrinsic": -0.16, "Bader": 1.74}, "dipole_moment_D": 0.0, "highest_filled_level_eV": -7.63, "orbital_gap_eV": 6.76, "zero_point_energy_kJ_per_mol": 88.4, "entropy_at_298_K_J_per_mol_K": 319, "strongest_harmonic_infrared_bands_[cm⁻¹,km/mol]": [[213, 46], [414, 2], [776, 122], [1037, 206]], "atoms_Å": "B 0.000 0.000 0.000; S 0.907 1.461 0.535; H 2.059 0.850 0.858; S 0.788 -1.619 0.052; H -0.244 -2.336 -0.422; S -1.696 0.158 -0.587; H -1.813 1.488 -0.440"}}], "notes_on_the_results": {"remarks": ["The lowest dimer found is a loose pair, with no bonded bridge."]}, "run_times": ["search over shapes, conformers and spins, with the learned potential OrbMol-v2, 2 runs (7 to 14 atoms): 21 to 111 s each on 4 vCPUs (AMD EPYC).", "PBE0-D3(BJ) relaxations and vibrations, in the DFT code (14 atoms): 184 s on 8 vCPUs (AMD EPYC).", "single points in four functionals, with PBE0's charges and bond orders, in the DFT code (14 atoms): 46 s on 8 vCPUs (AMD EPYC).", "PBE0-D3(BJ) relaxations and vibrations, in the DFT code (7 atoms): 61 s on 4 vCPUs (AMD EPYC).", "single points in four functionals, with PBE0's charges and bond orders, in the DFT code (7 atoms): 26 s on 4 vCPUs (AMD EPYC).", "CCSD(T) in a triple-zeta basis, and MP2 in a quadruple-zeta one, in the DFT code (14 atoms): 182 s on 16 vCPUs (AMD EPYC).", "CCSD(T) in a triple-zeta basis, and MP2 in a quadruple-zeta one, in the DFT code (7 atoms): 10 s on 8 vCPUs (AMD EPYC)."]}